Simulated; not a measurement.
{"material": "Al₃Sc(111) on V₂O₅(001) (shcherbinaite structure)", "family": "metal films on ceramics with which they would react", "design": {"metal": "Al3Sc(111)", "substrate": "V2O5(001)"}, "interface": "Al₃Sc(111) on V₂O₅(001) (shcherbinaite structure)", "metal_structure": "L1₂", "model": "A clean film on a clean face, at 0 K. It is strained to a common cell with at least six of its atoms to a layer, and never to a smaller one or a multiple of that, even where the two lattices match, so it usually meets the face at many different sites. The work of adhesion is the work to part them, or twice the metal's surface energy if that is less. The contact angle follows from it by the Young–Dupré equation.", "method": "r²SCAN+rVV10 with PAW at 450 eV, in the DFT code. The learned potential PET-MAD searched for the face's reconstruction and the film's placing, and DFT relaxed the lowest that it found, with the ceramic's lower half held and the film's outer layers rigid. There is no dipole correction. Each material's crystal and surface energy, and an insulator's band edges, were calculated once beforehand, and aren't among this design's timed runs.", "check_against_measurements": {"summary": "This method failed its check. On 45 pairs that would react, changes in the work of adhesion were 1.3 J/m² from those of liquid drops, mostly read at second hand, where 0.45 was allowed and predicting none gives 0.94. Under half of the large changes had the right sign. The drops' works were divided by 0.78, for temperature. A real drop lies on the products of its reaction, while this film lies on the unreacted crystal. The angle was not scored, and the height and any barrier are unchecked.", "properties": {}}, "known_limit": "The work to part is the strained film's, while the metal's surface energy is the unstrained one. The contact angle, the cap on the work of adhesion and any interface energy therefore mix the two, and may be biased where the strain changes the film's area by over 5%, as it does in this cell. The size of that bias wasn't calculated.", "warnings": ["A barrier below about 1 eV may be no barrier at all, since r²SCAN's Fermi level stops near its own conduction edge, which lies up to 0.8 eV below HSE06's.", "There is no Hubbard U, and no spin unless the metal is a magnet, so electrons that pass to the oxide's cations are poorly described.", "The film is perfectly ordered, and none of its elements is let gather at a face. Its contact angle is only formal."], "caution": "Some of these results are doubtful; see the notes after them.", "work_of_adhesion_J_per_m2": 2.58, "work_to_part_J_per_m2": 2.58, "work_to_part_before_sides_relax_J_per_m2": 7.42, "work_to_part_by_PET_MAD_J_per_m2": 2.21, "given_back_as_sides_relax_J_per_m2": {"film": 0.5, "ceramic": 4.34}, "contact_angle_degrees": 44, "metal_surface_energy_J_per_m2": 1.5, "ceramic_surface_energy_mean_of_both_faces_J_per_m2": 0.26, "first_layer_above_highest_ceramic_atom_angstrom": 0.12, "first_layer_to_nearest_ceramic_atom": {"Al–O": {"least_angstrom": 1.77, "mean_angstrom": 2.05, "film_atoms": 12, "film_atoms_near_the_least": 10, "near_means_within_angstrom": 0.35}, "Al–V": {"least_angstrom": 3.06, "mean_angstrom": 3.33, "film_atoms": 12, "film_atoms_near_the_least": 5, "near_means_within_angstrom": 0.35}, "Sc–O": {"least_angstrom": 2.05, "mean_angstrom": 2.06, "film_atoms": 4, "film_atoms_near_the_least": 4, "near_means_within_angstrom": 0.35}, "Sc–V": {"least_angstrom": 3.09, "mean_angstrom": 3.17, "film_atoms": 4, "film_atoms_near_the_least": 4, "near_means_within_angstrom": 0.35}}, "in_the_top_angstrom_of_a_cell_of_the_bare_face": "2 O", "area_angstrom2": 122.6, "film_principal_strains": [0.0619, 0.0013], "angle_as_laid_between_film_shortest_in_plane_bond_and_face_shortest_repeat_degrees": 28.6, "k_mesh": [3, 2, 1], "electron_barrier_with_HSE06_edges_eV": 0.32, "ceramic_HSE06_gap_on_its_mesh_eV": 3.27, "barrier_range_over_the_middle_atoms_eV": 2.53, "barrier_definition": "The bulk's HSE06 conduction edge, lined up on the electrostatic potential at the slab's middle atoms, less the slab's r²SCAN+rVV10 Fermi level. The range is the span of those atoms' line-ups. That span is between single sites of a thin, relaxed slab, and isn't the mean's error. In 173 test designs the innermost atoms alone moved the mean by at most about 0.25 eV.", "bulk_HSE06_and_r2SCAN_edges_seconds_on_16_CPUs": 74, "crystals": ["V₂O₅ is indexed in Pmmn, with a = 3.537 Å, b = 11.553 Å, c = 4.222 Å, as DFT relaxed it. It started from the Crystallography Open Database's entry 2020756, which PET-MAD relaxed first.", "Al₃Sc is indexed in Pm-3m, with a = 4.079 Å, as DFT relaxed it. It started from the Materials Project's entry mp-2121, which PET-MAD relaxed first."], "structure_relaxed_by_PET_MAD": {"cell_angstrom": [[10.611, 0.0, 0.0], [0.0, 11.553, 0.0], [0.0, 0.0, 27.105]], "elements": ["O", "O", "O", "O", "O", "O", "V", "V", "V", "V", "V", "V", "O", "O", "O", "O", "O", "O", "O", "O", "O", "O", "O", "O", "O", "O", "O", "O", "O", "O", "V", "V", "V", "V", "V", "V", "O", "O", "O", "O", "O", "O", "O", "O", "O", "O", "O", "O", "V", "V", "V", "V", "V", "V", "O", "O", "O", "O", "O", "O", "O", "O", "O", "O", "O", "O", "O", "O", "O", "O", "O", "O", "V", "V", "V", "V", "V", "V", "O", "O", "O", "O", "O", "O", "Al", "Al", "Al", "Al", "Al", "Al", "Al", "Al", "Al", "Al", "Al", "Al", "Sc", "Sc", "Sc", "Sc", "Al", "Al", "Al", "Al", "Al", "Al", "Al", "Al", "Al", "Al", "Al", "Al", "Sc", "Sc", "Sc", "Sc", "Al", "Al", "Al", "Al", "Al", "Al", "Al", "Al", "Al", "Al", "Al", "Al", "Sc", "Sc", "Sc", "Sc", "Al", "Al", "Al", "Al", "Al", "Al", "Al", "Al", "Al", "Al", "Al", "Al", "Sc", "Sc", "Sc", "Sc"], "positions_angstrom": [[1.769, 7.508, 5.5], [5.306, 7.508, 5.5], [8.843, 7.508, 5.5], [1.769, 4.046, 5.501], [5.306, 4.046, 5.501], [8.843, 4.046, 5.501], [1.769, 7.501, 7.059], [5.306, 7.501, 7.059], [8.843, 7.501, 7.059], [1.769, 4.054, 7.06], [5.306, 4.054, 7.06], [8.843, 4.054, 7.06], [1.769, 5.778, 7.499], [5.306, 5.778, 7.499], [8.843, 5.778, 7.499], [0.0, 3.637, 7.532], [3.537, 3.637, 7.532], [7.074, 3.637, 7.532], [0.0, 7.918, 7.531], [3.538, 7.918, 7.531], [7.075, 7.918, 7.531], [1.769, 2.05, 7.565], [5.306, 2.05, 7.565], [8.843, 2.05, 7.565], [1.769, 9.505, 7.565], [5.306, 9.505, 7.565], [8.843, 9.505, 7.565], [0.0, 0.001, 7.566], [3.537, 0.001, 7.566], [7.074, 0.001, 7.566], [0.0, 9.844, 8.079], [3.537, 9.844, 8.079], [7.074, 9.844, 8.079], [0.0, 1.71, 8.079], [3.537, 1.71, 8.079], [7.074, 1.71, 8.079], [0.0, 9.858, 9.652], [3.537, 9.858, 9.652], [7.074, 9.858, 9.652], [0.0, 1.695, 9.652], [3.537, 1.695, 9.652], [7.074, 1.695, 9.652], [1.768, 7.472, 9.777], [5.306, 7.472, 9.777], [8.843, 7.472, 9.777], [1.768, 4.081, 9.777], [5.306, 4.081, 9.777], [8.843, 4.081, 9.777], [1.798, 7.699, 11.336], [5.327, 7.39, 11.374], [8.839, 7.382, 11.365], [1.776, 4.26, 11.354], [5.212, 3.986, 11.365], [8.931, 3.944, 11.356], [1.77, 5.875, 11.916], [4.923, 5.676, 12.18], [9.221, 5.661, 12.122], [0.196, 3.528, 11.883], [3.332, 3.531, 11.939], [7.096, 3.977, 12.107], [-0.003, 7.801, 11.922], [3.604, 7.86, 12.153], [7.09, 7.184, 12.134], [1.77, 1.34, 11.498], [5.296, 2.23, 12.18], [8.802, 2.119, 11.996], [1.796, 9.743, 11.555], [5.545, 9.291, 11.898], [8.646, 9.294, 11.824], [10.11, 11.435, 11.869], [4.072, 11.466, 11.534], [6.935, 11.765, 11.554], [-0.002, 9.637, 11.534], [3.591, 9.717, 11.584], [7.085, 10.107, 11.464], [10.661, 1.606, 11.538], [3.516, 1.512, 11.583], [7.041, 2.053, 11.478], [10.733, 9.704, 13.743], [3.317, 10.052, 13.617], [7.693, 11.069, 13.895], [10.838, 1.548, 13.707], [3.283, 1.26, 13.631], [6.871, 2.457, 14.347], [17.735, 7.013, 14.007], [12.42, 4.238, 14.775], [17.308, 12.296, 14.755], [12.38, 9.842, 14.616], [17.935, 4.174, 13.978], [12.412, 12.918, 14.66], [17.579, 9.611, 14.749], [12.396, 6.96, 14.684], [15.377, 5.531, 14.06], [10.01, 2.934, 14.596], [14.804, 11.396, 14.509], [9.822, 8.34, 14.655], [9.855, 5.617, 14.099], [15.292, 2.659, 14.309], [9.671, 11.423, 13.846], [14.938, 8.378, 14.36], [10.638, 6.96, 16.867], [15.919, 4.116, 16.861], [10.467, 12.79, 16.89], [15.83, 9.861, 16.836], [10.626, 4.16, 16.914], [15.734, 12.75, 16.929], [10.511, 9.899, 16.936], [15.981, 6.98, 16.785], [8.028, 5.495, 16.732], [13.265, 2.724, 16.863], [7.962, 11.28, 16.952], [13.266, 8.436, 16.862], [13.372, 5.595, 16.976], [7.852, 2.605, 16.764], [13.1, 11.341, 16.983], [7.989, 8.368, 16.96], [8.828, 4.1, 19.25], [14.134, 12.765, 19.25], [8.828, 9.876, 19.25], [14.134, 6.988, 19.25], [8.828, 6.988, 19.25], [14.134, 4.1, 19.25], [8.828, 12.765, 19.25], [14.134, 9.876, 19.25], [11.481, 5.544, 19.25], [16.787, 2.656, 19.25], [11.481, 11.321, 19.25], [16.787, 8.432, 19.25], [16.787, 5.544, 19.25], [11.481, 2.656, 19.25], [16.787, 11.321, 19.25], [11.481, 8.432, 19.25], [17.671, 6.988, 21.605], [12.366, 4.1, 21.605], [17.671, 12.765, 21.605], [12.366, 9.876, 21.605], [17.671, 4.1, 21.605], [12.366, 12.765, 21.605], [17.671, 9.876, 21.605], [12.366, 6.988, 21.605], [15.018, 5.544, 21.605], [9.713, 2.656, 21.605], [15.018, 11.321, 21.605], [9.713, 8.432, 21.605], [9.713, 5.544, 21.605], [15.018, 2.656, 21.605], [9.713, 11.321, 21.605], [15.018, 8.432, 21.605]]}, "structure_relaxed_by_DFT": {"cell_angstrom": [[10.611, 0.0, 0.0], [0.0, 11.553, 0.0], [0.0, 0.0, 27.105]], "elements": ["O", "O", "O", "O", "O", "O", "V", "V", "V", "V", "V", "V", "O", "O", "O", "O", "O", "O", "O", "O", "O", "O", "O", "O", "O", "O", "O", "O", "O", "O", "V", "V", "V", "V", "V", "V", "O", "O", "O", "O", "O", "O", "O", "O", "O", "O", "O", "O", "V", "V", "V", "V", "V", "V", "O", "O", "O", "O", "O", "O", "O", "O", "O", "O", "O", "O", "O", "O", "O", "O", "O", "O", "V", "V", "V", "V", "V", "V", "O", "O", "O", "O", "O", "O", "Al", "Al", "Al", "Al", "Al", "Al", "Al", "Al", "Al", "Al", "Al", "Al", "Sc", "Sc", "Sc", "Sc", "Al", "Al", "Al", "Al", "Al", "Al", "Al", "Al", "Al", "Al", "Al", "Al", "Sc", "Sc", "Sc", "Sc", "Al", "Al", "Al", "Al", "Al", "Al", "Al", "Al", "Al", "Al", "Al", "Al", "Sc", "Sc", "Sc", "Sc", "Al", "Al", "Al", "Al", "Al", "Al", "Al", "Al", "Al", "Al", "Al", "Al", "Sc", "Sc", "Sc", "Sc"], "positions_angstrom": [[1.769, 7.508, 5.5], [5.306, 7.508, 5.5], [8.843, 7.508, 5.5], [1.769, 4.046, 5.501], [5.306, 4.046, 5.501], [8.843, 4.046, 5.501], [1.769, 7.501, 7.059], [5.306, 7.501, 7.059], [8.843, 7.501, 7.059], [1.769, 4.054, 7.06], [5.306, 4.054, 7.06], [8.843, 4.054, 7.06], [1.769, 5.778, 7.499], [5.306, 5.778, 7.499], [8.843, 5.778, 7.499], [0.0, 3.637, 7.532], [3.537, 3.637, 7.532], [7.074, 3.637, 7.532], [0.0, 7.918, 7.531], [3.538, 7.918, 7.531], [7.075, 7.918, 7.531], [1.769, 2.05, 7.565], [5.306, 2.05, 7.565], [8.843, 2.05, 7.565], [1.769, 9.505, 7.565], [5.306, 9.505, 7.565], [8.843, 9.505, 7.565], [0.0, 0.001, 7.566], [3.537, 0.001, 7.566], [7.074, 0.001, 7.566], [0.0, 9.844, 8.079], [3.537, 9.844, 8.079], [7.074, 9.844, 8.079], [0.0, 1.71, 8.079], [3.537, 1.71, 8.079], [7.074, 1.71, 8.079], [0.0, 9.858, 9.652], [3.537, 9.858, 9.652], [7.074, 9.858, 9.652], [0.0, 1.695, 9.652], [3.537, 1.695, 9.652], [7.074, 1.695, 9.652], [1.768, 7.472, 9.777], [5.306, 7.472, 9.777], [8.843, 7.472, 9.777], [1.768, 4.081, 9.777], [5.306, 4.081, 9.777], [8.843, 4.081, 9.777], [1.814, 7.698, 11.328], [5.333, 7.44, 11.369], [8.857, 7.403, 11.359], [1.774, 4.261, 11.351], [5.215, 4.003, 11.36], [8.935, 3.975, 11.354], [1.797, 5.878, 11.891], [4.901, 5.703, 12.097], [9.268, 5.664, 12.133], [0.189, 3.5, 11.848], [3.33, 3.515, 11.942], [7.098, 4.019, 12.042], [0.02, 7.812, 11.909], [3.604, 7.88, 12.152], [7.109, 7.197, 12.104], [1.753, 1.333, 11.483], [5.287, 2.24, 12.154], [8.79, 2.149, 11.976], [1.804, 9.757, 11.527], [5.535, 9.312, 11.96], [8.689, 9.278, 11.822], [10.005, 11.427, 11.852], [4.14, 11.478, 11.571], [6.888, 11.777, 11.484], [0.005, 9.653, 11.545], [3.604, 9.752, 11.585], [7.101, 10.111, 11.545], [10.644, 1.555, 11.553], [3.494, 1.506, 11.562], [7.033, 1.991, 11.5], [10.753, 9.728, 13.701], [3.291, 10.057, 13.592], [7.536, 10.938, 13.661], [10.803, 1.478, 13.669], [3.251, 1.254, 13.612], [6.849, 2.41, 14.262], [17.703, 7.037, 13.976], [12.331, 4.196, 14.757], [17.282, 12.241, 14.651], [12.369, 9.873, 14.6], [17.83, 4.149, 13.928], [12.372, 12.882, 14.621], [17.479, 9.608, 14.702], [12.347, 6.944, 14.682], [15.41, 5.549, 13.964], [9.972, 2.88, 14.521], [14.719, 11.396, 14.542], [9.896, 8.342, 14.61], [9.77, 5.596, 14.133], [15.241, 2.653, 14.244], [9.56, 11.381, 13.883], [14.894, 8.37, 14.31], [10.592, 6.926, 16.876], [15.89, 4.091, 16.838], [10.451, 12.759, 16.86], [15.764, 9.866, 16.803], [10.547, 4.122, 16.895], [15.684, 12.769, 16.874], [10.476, 9.898, 16.899], [15.918, 6.993, 16.797], [7.941, 5.47, 16.677], [13.223, 2.693, 16.833], [7.913, 11.247, 16.86], [13.224, 8.43, 16.84], [13.334, 5.574, 16.9], [7.84, 2.572, 16.616], [13.077, 11.324, 16.929], [7.972, 8.333, 16.822], [8.784, 4.089, 19.194], [14.089, 12.754, 19.194], [8.784, 9.866, 19.194], [14.089, 6.978, 19.194], [8.784, 6.978, 19.194], [14.089, 4.089, 19.194], [8.784, 12.754, 19.194], [14.089, 9.866, 19.194], [11.436, 5.534, 19.194], [16.742, 2.645, 19.194], [11.436, 11.31, 19.194], [16.742, 8.422, 19.194], [16.742, 5.534, 19.194], [11.436, 2.645, 19.194], [16.742, 11.31, 19.194], [11.436, 8.422, 19.194], [17.626, 6.978, 21.549], [12.321, 4.089, 21.549], [17.626, 12.754, 21.549], [12.321, 9.866, 21.549], [17.626, 4.089, 21.549], [12.321, 12.754, 21.549], [17.626, 9.866, 21.549], [12.321, 6.978, 21.549], [14.974, 5.534, 21.549], [9.668, 2.645, 21.549], [14.974, 11.31, 21.549], [9.668, 8.422, 21.549], [9.668, 5.534, 21.549], [14.974, 2.645, 21.549], [9.668, 11.31, 21.549], [14.974, 8.422, 21.549]]}, "notes_on_the_results": {"warnings": ["This interface has reacted: the film has pulled 6 O out of place, breaking each one's shortest bond to the ceramic. So these works are not those of an intact interface.", "The ceramic's top, from which the height is taken, is at its highest O, and 0.33 Å above the bare face's. Of the atoms in its outer 1 Å, 1 of 6 O has risen by 0.33 Å and 5 of 6 O have sunk by 0.23 to 0.34 Å.", "The ceramic itself would cleave for less than the work of adhesion, at 0.52 J/m².", "By PET-MAD's energies of known phases, these two would react, by 0.95 eV an atom. This is their contact before any new phase has grown."]}, "run_times": ["search of a film's placings with PET-MAD (148 atoms): 499 s on 16 vCPUs (AMD EPYC).", "r²SCAN+rVV10 relaxation of a slab, 6 runs (64 to 148 atoms): 36 to 1,088 s each on 16 vCPUs (AMD EPYC, Intel Xeon).", "r²SCAN+rVV10 levels of a slab (148 atoms): 96 s on 16 vCPUs (Intel Xeon)."]}